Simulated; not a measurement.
{"material": "amorphous Si₅₇B₂₃La₂₀ oxide", "family": "silicate glasses and oxynitrides", "design": {"base": "Si", "second": "La", "second_percent": 20, "third": "B", "third_percent": 23, "fourth": null, "fourth_percent": 0, "nitrogen": 0}, "nominal_atomic_percent": {"B": 8.26, "La": 7.18, "O": 64.09, "Si": 20.47}, "method": "One cell of this glass, which learned potentials quenched from the melt and DFT then relaxed. One cell's values scatter about the glass's. Springs kept the hot anions from pairing. So fast a quench leaves more disorder than a real glass has, and the composition may really crystallise or unmix. VASP then calculated the cells in r²SCAN+rVV10 at one k-point, without spin. A cell counts as relaxed if no force is over 0.15 eV/Å. A learned potential proposes how the ions follow a strain or a field, and directions in which it slides are pinned. That can leave one cell's modulus a fifth too high. The moduli are Voigt's averages, an upper bound. Neighbours are counted within 1.32 times the cation's usual distance to its three nearest anions, and their means are over the cations. The mean bond length averages each kind of bond's median. The formation energy is from the elements' crystals and molecules, whose runs had their own cutoff and k-meshes, with no correction. The electrons' responses are plain r²SCAN's. The spectrum is of independent electrons on a finer mesh, with the empty bands raised by HSE06's shift. Tauc's line is fitted where α is 30,000 to 200,000 per cm, and no gap is given where it ends well below the cells' lowest transitions. The index is at 633 nm, from ε∞ in a finite field, with that spectrum's dispersion.", "check_against_measurements": {"summary": "Against measurements on dense films and bulk glasses of oxides and oxynitrides, this method's mean error, and its root-mean-square error in a change, were: density 1% low and 5% (45 cases); Young's modulus 18% low and 21% (29 cases); index 1% high and 3% (34 cases); dielectric constant κ 3% low and 37% (76 cases); Tauc gap 13% low and 23% (31 cases, and 1 with no value). Over amorphous materials of all sorts, they were 1% high and 2% for 50 bond lengths, and 1% high and 13% for 53 coordination numbers. No formation energy or thermal conductivity was compared.", "properties": {"density": {"bar": "met", "least_change_taken_as_resolved": "12%"}, "Young's modulus": {"bar": "missed, with an error in a change of 21% (23% among films), against a bar of 11% and 64% for predicting no change", "least_change_taken_as_resolved": "26%"}, "refractive index": {"bar": "missed, with an error in a change of 4.1% among films, against a bar of 3.5% and 19% for predicting no change", "least_change_taken_as_resolved": "7%"}, "dielectric constant κ": {"bar": "missed, with an error in a change of 37% (45% among films), against a bar of 15% and 90% for predicting no change", "least_change_taken_as_resolved": "45%"}, "Tauc gap": {"bar": "missed, with an error in a change of 23%, against a bar of 9% and 39% for predicting no change", "least_change_taken_as_resolved": "26%"}, "mean bond length": {"bar": "missed, with an error in a change of 2.7% among films, against a bar of 2% and 22% for predicting no change", "least_change_taken_as_resolved": "4%"}, "mean coordination number": {"bar": "missed, with an error in a change of 13% (15% among films), against a bar of 10% and 69% for predicting no change", "least_change_taken_as_resolved": "17%"}}}, "atoms_in_the_cell": {"B": 8, "La": 8, "O": 66, "Si": 21}, "density_g_per_cm3": 3.317, "youngs_modulus_gpa": 60.743, "mean_coordination": 4.486, "mean_bond_length_angstrom": 1.909, "formation_energy_ev_per_atom": -3.064, "bulk_modulus_gpa": 50.847, "shear_modulus_gpa": 23.347, "failures": [], "structure_from_the_learned_potential": {"cubic_cell_side_angstrom": 11.271, "positions_angstrom": {"B": [[9.706, 4.893, 2.286], [3.018, 8.926, 11.028], [1.991, 1.948, 8.573], [7.269, 2.903, 7.973], [4.383, 9.641, 4.323], [1.61, 1.646, 1.55], [3.113, 11.047, 0.889], [7.95, 7.693, 5.263]], "La": [[7.083, 1.781, 0.386], [10.281, 5.721, 7.123], [4.899, 1.374, 6.426], [3.236, 7.671, 8.433], [9.95, 1.589, 8.957], [7.251, 10.387, 3.438], [1.152, 9.246, 2.486], [5.799, 4.687, 9.637]], "O": [[10.564, 7.543, 3.552], [5.871, 9.694, 9.912], [7.922, 7.771, 3.848], [11.203, 0.196, 10.157], [2.611, 4.235, 3.578], [4.955, 2.662, 10.554], [0.796, 1.776, 8.102], [2.542, 4.714, 6.212], [2.984, 2.744, 7.871], [1.16, 4.596, 8.485], [0.397, 9.344, 0.495], [7.399, 10.483, 1.057], [7.392, 0.616, 9.612], [3.138, 5.074, 1.086], [3.132, 9.67, 0.974], [1.25, 5.719, 10.895], [5.966, 3.187, 7.721], [5.938, 2.442, 4.82], [10.263, 5.578, 9.366], [4.08, 0.474, 0.279], [4.864, 3.635, 2.311], [10.651, 4.891, 3.304], [0.669, 10.644, 4.787], [2.983, 9.601, 4.527], [1.798, 9.696, 6.989], [9.389, 10.377, 4.252], [7.142, 1.432, 2.715], [7.952, 2.003, 7.089], [2.596, 2.552, 1.589], [7.216, 8.771, 5.751], [9.338, 1.808, 0.05], [8.617, 2.497, 4.537], [2.771, 7.568, 11.122], [6.394, 10.562, 7.463], [3.945, 6.305, 4.566], [2.483, 1.543, 9.815], [7.195, 4.127, 3.136], [0.724, 7.394, 7.259], [2.827, 0.645, 5.875], [4.967, 8.574, 3.612], [10.452, 9.631, 6.666], [7.435, 8.029, 11.081], [6.621, 4.497, 0.587], [11.237, 3.414, 10.59], [5.322, 7.057, 9.764], [7.904, 3.403, 9.062], [0.172, 9.088, 9.096], [3.071, 7.308, 2.285], [5.16, 10.675, 4.644], [1.286, 6.228, 4.564], [10.042, 0.888, 6.115], [10.041, 3.486, 6.625], [0.295, 1.946, 1.54], [8.592, 6.778, 5.939], [9.354, 9.684, 10.585], [8.973, 6.03, 2.07], [0.862, 6.606, 1.877], [9.653, 3.866, 1.438], [4.799, 0.6, 8.964], [7.211, 8.177, 8.335], [5.567, 6.212, 2.479], [2.019, 0.302, 1.58], [3.698, 5.27, 8.506], [3.116, 9.481, 9.847], [9.053, 8.678, 1.752], [4.865, 8.43, 7.038]], "Si": [[9.093, 7.468, 2.793], [2.196, 6.388, 0.852], [4.041, 1.412, 10.187], [6.373, 8.924, 7.132], [10.487, 2.747, 0.617], [8.276, 9.289, 0.426], [4.391, 7.091, 3.184], [3.296, 3.878, 2.146], [2.116, 10.553, 5.623], [6.204, 11.012, 9.044], [6.454, 8.174, 9.802], [2.626, 4.331, 7.796], [10.97, 9.935, 10.424], [10.386, 10.718, 5.435], [7.15, 2.633, 3.82], [2.659, 5.346, 4.757], [6.099, 4.709, 2.076], [9.185, 2.299, 6.019], [0.404, 8.943, 7.509], [0.321, 4.896, 9.906], [0.269, 6.233, 3.334]]}}, "structure_relaxed_by_dft": {"cubic_cell_side_angstrom": 11.249, "positions_angstrom": {"B": [[9.654, 4.877, 2.274], [3.013, 8.894, 11.024], [1.965, 1.928, 8.559], [7.263, 2.843, 8.015], [4.37, 9.639, 4.317], [1.619, 1.633, 1.56], [3.108, 11.006, 0.896], [7.937, 7.676, 5.228]], "La": [[7.084, 1.829, 0.383], [10.299, 5.727, 7.072], [4.871, 1.384, 6.399], [3.23, 7.66, 8.415], [9.932, 1.503, 8.965], [7.216, 10.357, 3.391], [1.168, 9.202, 2.493], [5.785, 4.679, 9.624]], "O": [[10.539, 7.536, 3.534], [5.819, 9.665, 9.881], [7.895, 7.756, 3.811], [0.021, 0.198, 10.213], [2.592, 4.217, 3.576], [4.934, 2.662, 10.552], [0.781, 1.714, 8.072], [2.534, 4.716, 6.205], [2.959, 2.726, 7.845], [1.152, 4.574, 8.47], [0.435, 9.245, 0.487], [7.377, 10.489, 1.028], [7.353, 0.598, 9.61], [3.119, 5.044, 1.08], [3.157, 9.629, 0.997], [1.229, 5.712, 10.864], [5.967, 3.145, 7.737], [5.94, 2.488, 4.84], [10.228, 5.578, 9.317], [4.065, 0.466, 0.281], [4.87, 3.652, 2.346], [10.587, 4.875, 3.315], [0.646, 10.619, 4.741], [2.967, 9.598, 4.506], [1.791, 9.734, 6.954], [9.329, 10.355, 4.244], [7.119, 1.455, 2.718], [7.968, 1.98, 7.111], [2.63, 2.512, 1.609], [7.202, 8.755, 5.72], [9.345, 1.751, 0.065], [8.614, 2.502, 4.55], [2.788, 7.53, 11.103], [6.373, 10.552, 7.442], [3.938, 6.295, 4.551], [2.459, 1.574, 9.817], [7.213, 4.151, 3.143], [0.778, 7.397, 7.236], [2.789, 0.702, 5.792], [4.952, 8.578, 3.594], [10.427, 9.598, 6.634], [7.448, 8.039, 11.039], [6.611, 4.484, 0.591], [11.201, 3.412, 10.572], [5.318, 7.039, 9.748], [7.874, 3.309, 9.138], [0.185, 9.091, 9.06], [3.045, 7.287, 2.289], [5.154, 10.669, 4.65], [1.268, 6.217, 4.56], [10.04, 0.88, 6.105], [10.028, 3.489, 6.642], [0.314, 1.976, 1.562], [8.592, 6.755, 5.893], [9.373, 9.713, 10.554], [8.955, 6.035, 2.028], [0.854, 6.539, 1.875], [9.608, 3.837, 1.436], [4.758, 0.603, 8.943], [7.198, 8.179, 8.307], [5.57, 6.232, 2.461], [2.002, 0.277, 1.577], [3.69, 5.253, 8.496], [3.069, 9.465, 9.843], [9.047, 8.697, 1.734], [4.845, 8.417, 6.998]], "Si": [[9.073, 7.473, 2.757], [2.181, 6.361, 0.843], [4.017, 1.413, 10.178], [6.355, 8.916, 7.096], [10.467, 2.729, 0.622], [8.28, 9.308, 0.402], [4.382, 7.091, 3.172], [3.298, 3.859, 2.151], [2.095, 10.571, 5.577], [6.161, 10.989, 9.026], [6.444, 8.163, 9.777], [2.614, 4.315, 7.783], [11.006, 9.908, 10.419], [10.35, 10.689, 5.406], [7.15, 2.653, 3.83], [2.648, 5.339, 4.746], [6.104, 4.721, 2.085], [9.186, 2.293, 6.029], [0.421, 8.945, 7.478], [0.298, 4.887, 9.876], [0.247, 6.204, 3.329]]}}, "run_times": ["melt and quench on the learned potential PET-MAD-S 1.6 (with VASP's single points, to correct its pressure), 6 runs (103 atoms): 3,793 to 8,701 s each on 4 vCPUs (AMD EPYC, Intel Xeon).", "r²SCAN+rVV10 relaxation in VASP, 6 runs (103 atoms): 337 to 1,125 s each on 16 vCPUs (AMD EPYC, Intel Xeon).", "r²SCAN response to a field in VASP, 4 runs (103 atoms): 2,185 to 2,773 s each on 16 vCPUs (AMD EPYC).", "r²SCAN response to a field in VASP (again, by damped steps, as the Born charges had missed their sum rule), 2 runs (103 atoms): 2,764 to 8,833 s each on 16 vCPUs (AMD EPYC).", "r²SCAN+rVV10 force constants in VASP, 4 runs (103 atoms): 484 to 867 s each on 16 vCPUs (AMD EPYC, Intel Xeon).", "r²SCAN+rVV10 elastic constants in VASP, 6 runs (103 atoms): 901 to 2,126 s each on 16 vCPUs (AMD EPYC).", "HSE06 levels in VASP, 4 runs (103 atoms): 226 to 323 s each on 16 vCPUs (AMD EPYC).", "r²SCAN optical spectrum in VASP, 4 runs (103 atoms): 789 to 1,058 s each on 16 vCPUs (AMD EPYC)."]}